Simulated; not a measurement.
{"conductor": "Rh (fcc)", "boundary": "Σ5 (210)[001] symmetric tilt boundary", "disorientation_deg": 36.9, "guest": "O", "series": ["The resistance that guests add to the Σ5 (210)[001] symmetric tilt boundary of Rh (fcc)", "The resistance that O adds to conductors' grain boundaries"], "method": "Landauer transmission at zero bias between two semi-infinite perfect crystals, from plane-wave PAW DFT in our DFT code, in r²SCAN, PBEsol and LAK (the meta-GGA of Lebeda, Aschebrock and Kümmel), all on one structure. The junction's potential comes from a slab of 60 atoms, with about 15 Å or more of each crystal, k-points that span 38 Å or more, a Gaussian smearing of 0.1 eV and no search for lower electronic states. Each crystal's potential comes from a bulk run of its own. The plane waves fade out smoothly around 540 eV in r²SCAN, 510 eV in PBEsol and 570 eV in LAK. The conductance per area, G, is averaged over the electrons' energies at 300 K, with the atoms at rest, and is summed over 710 inequivalent k-points in r²SCAN, which the program refined. With G₁ and G₂ the perfect crystals' ballistic conductances, the specific resistance is 1/G − (1/G₁ + 1/G₂)/2, a formula that takes the arriving electrons' directions to be randomised. 1 fΩ m² is 10⁻¹⁵ Ω m². Those sizes and methods are of the cell with 6.19 guests per nm². The clean boundary has the same cutoffs, in its own repeat.", "structure_found_by": "The clean boundary is flat, ordered and at 0 K. 1,798 trials on interatomic potentials, ranked by the learned potential PET-MAD, proposed its forms. r²SCAN relaxed the best in a periodic bicrystal, whose boundaries are about 13 Å apart, and this is the lowest that ended soundly, or the simplest that ties with it. It was then set between two perfect crystals at r²SCAN's lattice, which were held at the offset of that bicrystal's grains, and r²SCAN relaxed the 20 Å between them again, in a slab with about 7 Å or more of each. At 1.24 guests per nm², a learned potential proposed the guest's sites, r²SCAN relaxed 8 of them, and the lowest sound one was taken. Each denser cell starts from that site in a smaller repeat, with no new search, so it needn't be the lowest form at its coverage, and whether it would form wasn't calculated. Every cell was relaxed as a bicrystal with guests at one of its two boundaries, whose grains could part and slide, and then between perfect crystals as the clean one was. The guests are an ordered array, and not a random one. The dilute guest had no moment over 0.1 μB, so no cell has spin.", "tests": "On 15 ordered grain boundaries in 11 conductors, 25 Å of each crystal in the slab changed the resistance by at most 0.5%. Relaxing a region about 10 Å thicker around each of those boundaries changed its resistance by at most 2%. As a second code, SIESTA with TBtrans repeated 200 of our smaller ordered boundaries in PBEsol, on the same structures and by the same formula. Of those, 95 had a guest, and 183 were drawn at random. It gave no result on 2 more. Our DFT code's whole resistance differed from SIESTA's by a median 1.3%, and by at most 20%. In seven null tests, in which the guest was the host's own atom in a shaken supercell, the resistance came within 1.5% of the clean boundary's, and our margin for a real change is twice that. Without the refined run, what the guests add in the main method moved by a median 0.2% of the clean boundary's resistance, and by at most 3%, in 51 cells of 19 cases. A null test at copper's coherent twin was then 3.6% off, so without that run the margin is 7% at a boundary that reflects under a tenth.", "lab_check": "We found no usable measurement of what a known amount of an impurity adds to a boundary's resistance. On elemental metals' clean boundaries this method missed its lab check, as in earlier studies, since real polycrystals resisted up to several times as much.", "the_dilute_site": {"about": "In r²SCAN, PBEsol and RPBE, on r²SCAN's structures, scaled to each method's lattice, at a fixed length and at 0 K. A negative energy favours the boundary over the guest's lowest site in the bulk. In 20 tests, twice the area moved such an energy by about 0.04 eV on average (3 to 6% of the mean size), and by 0.2 eV at most. The lab check above isn't of these energies.", "sort": "an added atom", "distance_from_the_boundary's_plane_A": 0.07, "segregation_energy_eV": {"r²SCAN": -1.5, "PBEsol": -1.65, "RPBE": -1.38}}, "by_coverage": [{"guests_per_nm2": 1.24, "guests'_spacing_along_their_rows_and_between_those_A": [8.5, 9.5], "doubts": ["Some of these results are doubtful; see the notes after them."], "results": {"r²SCAN": {"specific_resistance_fOhm_m2": 0.335, "conductance_per_fOhm_m2": 1.316, "perfect_crystal's_ballistic_conductance_per_fOhm_m2": 2.36, "percent_of_channels_reflected": 44.1, "program's_estimate_of_the_k_sum's_error_in_the_conductance_percent": 0.8}, "PBEsol": {"specific_resistance_fOhm_m2": 0.338, "conductance_per_fOhm_m2": 1.306, "perfect_crystal's_ballistic_conductance_per_fOhm_m2": 2.34, "percent_of_channels_reflected": 44.2, "program's_estimate_of_the_k_sum's_error_in_the_conductance_percent": 0.7}, "LAK": {"specific_resistance_fOhm_m2": 0.334, "conductance_per_fOhm_m2": 1.322, "perfect_crystal's_ballistic_conductance_per_fOhm_m2": 2.37, "percent_of_channels_reflected": 44.2, "program's_estimate_of_the_k_sum's_error_in_the_conductance_percent": 0.8}}, "clean_boundary's_specific_resistance_fOhm_m2": {"r²SCAN": 0.309, "PBEsol": 0.317, "LAK": 0.302}, "added_resistance_fOhm_m2": {"r²SCAN": 0.027, "PBEsol": 0.021, "LAK": 0.033}, "added_as_percent_of_the_clean": {"r²SCAN": 9, "PBEsol": 7, "LAK": 11}, "agreement": "All 3 methods with a value have it raise the resistance, by 7% to 11%.", "in_r²SCAN": {"guest's_neighbours_within_1.25_times_its_shortest_bonds_A": {"Rh": [1.99, 2.09, 2.11, 2.17, 2.2]}, "widening_over_the_clean_boundary_A": 0.05, "grains'_slide_from_the_start_A": 0.07, "largest_change_in_a_distance_under_3.5_A_from_the_start_A": 0.06, "guest's_Bader_charge_e": -0.91}, "notes_on_the_results": {"doubts": ["In r²SCAN and PBEsol and LAK this cell or the clean one lacks the second, refined self-consistent run, so their difference is less sure.", "In the transmission's longer slab r²SCAN leaves a force of 0.10 eV/Å on a relaxed atom."]}}, {"guests_per_nm2": 3.1, "guests'_spacing_along_their_rows_and_between_those_A": [4.7, 6.9], "doubts": ["Some of these results are doubtful; see the notes after them."], "results": {"r²SCAN": {"specific_resistance_fOhm_m2": 0.42, "conductance_per_fOhm_m2": 1.183, "perfect_crystal's_ballistic_conductance_per_fOhm_m2": 2.35, "percent_of_channels_reflected": 49.7, "program's_estimate_of_the_k_sum's_error_in_the_conductance_percent": 0.8}, "PBEsol": {"specific_resistance_fOhm_m2": 0.414, "conductance_per_fOhm_m2": 1.189, "perfect_crystal's_ballistic_conductance_per_fOhm_m2": 2.34, "percent_of_channels_reflected": 49.3, "program's_estimate_of_the_k_sum's_error_in_the_conductance_percent": 0.8}, "LAK": {"specific_resistance_fOhm_m2": 0.425, "conductance_per_fOhm_m2": 1.181, "perfect_crystal's_ballistic_conductance_per_fOhm_m2": 2.37, "percent_of_channels_reflected": 50.2, "program's_estimate_of_the_k_sum's_error_in_the_conductance_percent": 0.8}}, "clean_boundary's_specific_resistance_fOhm_m2": {"r²SCAN": 0.309, "PBEsol": 0.317, "LAK": 0.302}, "added_resistance_fOhm_m2": {"r²SCAN": 0.111, "PBEsol": 0.097, "LAK": 0.123}, "added_as_percent_of_the_clean": {"r²SCAN": 36, "PBEsol": 30, "LAK": 41}, "agreement": "All 3 methods with a value have it raise the resistance, by 30% to 41%.", "in_r²SCAN": {"guest's_neighbours_within_1.25_times_its_shortest_bonds_A": {"Rh": [1.98, 2.0, 2.05, 2.13]}, "widening_over_the_clean_boundary_A": 0.14, "grains'_slide_from_the_start_A": 0.28, "largest_change_in_a_distance_under_3.5_A_from_the_start_A": 0.43, "guest's_Bader_charge_e": -0.88}, "notes_on_the_results": {"doubts": ["In r²SCAN and PBEsol and LAK this cell or the clean one lacks the second, refined self-consistent run, so their difference is less sure.", "In the transmission's longer slab r²SCAN leaves a force of 0.12 eV/Å on a relaxed atom."]}}, {"guests_per_nm2": 6.19, "guests'_spacing_along_their_rows_and_between_those_A": [3.8, 4.3], "doubts": ["Some of these results are doubtful; see the notes after them."], "results": {"r²SCAN": {"specific_resistance_fOhm_m2": 0.514, "conductance_per_fOhm_m2": 1.066, "perfect_crystal's_ballistic_conductance_per_fOhm_m2": 2.36, "percent_of_channels_reflected": 54.8, "program's_estimate_of_the_k_sum's_error_in_the_conductance_percent": 0.8}, "PBEsol": {"specific_resistance_fOhm_m2": 0.504, "conductance_per_fOhm_m2": 1.074, "perfect_crystal's_ballistic_conductance_per_fOhm_m2": 2.34, "percent_of_channels_reflected": 54.1, "program's_estimate_of_the_k_sum's_error_in_the_conductance_percent": 0.8}, "LAK": {"specific_resistance_fOhm_m2": 0.522, "conductance_per_fOhm_m2": 1.061, "perfect_crystal's_ballistic_conductance_per_fOhm_m2": 2.38, "percent_of_channels_reflected": 55.4, "program's_estimate_of_the_k_sum's_error_in_the_conductance_percent": 0.8}}, "clean_boundary's_specific_resistance_fOhm_m2": {"r²SCAN": 0.309, "PBEsol": 0.317, "LAK": 0.302}, "added_resistance_fOhm_m2": {"r²SCAN": 0.205, "PBEsol": 0.187, "LAK": 0.22}, "added_as_percent_of_the_clean": {"r²SCAN": 66, "PBEsol": 59, "LAK": 73}, "agreement": "All 3 methods with a value have it raise the resistance, by 59% to 73%.", "in_r²SCAN": {"guest's_neighbours_within_1.25_times_its_shortest_bonds_A": {"Rh": [1.98, 2.03, 2.05, 2.17]}, "widening_over_the_clean_boundary_A": 0.22, "grains'_slide_from_the_start_A": 0.33, "largest_change_in_a_distance_under_3.5_A_from_the_start_A": 0.43, "guest's_Bader_charge_e": -0.88}, "notes_on_the_results": {"doubts": ["In r²SCAN and PBEsol and LAK this cell or the clean one lacks the second, refined self-consistent run, so their difference is less sure.", "In the transmission's longer slab r²SCAN leaves a force of 0.11 eV/Å on a relaxed atom."]}}], "the_boundary": {"about": "In r²SCAN, for the clean boundary in the periodic bicrystal. A bond joins atoms within 3.24 Å. An atom is disturbed if its neighbours lie, as a root mean square, over a tenth of the shortest bond from their places in either grain.", "lattice_constants_A": [3.801, 3.801, 3.801], "energy_J_m2": 1.457, "excess_volume_A3_per_A2": 0.38, "repeat's_area_A2": 16.1, "the_boundary's_plane_is": "no mirror or glide plane", "disturbed_atoms_per_nm2": 31.0, "net_bonds_missing_per_nm2": 18.6, "shortest_distances_A": {"bicrystal": {"Rh–Rh": 2.37}, "bulk": {"Rh–Rh": 2.69}}}, "structure_at_6.19_guests_per_nm2": {"guest's_place_among_the_atoms_between_counted_from_0": 11, "repeat_in_the_plane_A": [[3.8006, 0.0, 0.0], [-1.9003, 4.2492, 0.0]], "lower_crystal": {"fills_the_heights_below_A": 3.122, "vectors_A": [[-3.8006, 0.0, 0.0], [-1.9003, -4.2492, 0.0], [-1.9003, -1.6997, 0.8498]], "atoms_A": [["Rh", 0.953, 3.497, 6.946]]}, "atoms_between_A": [["Rh", 0.951, 1.807, 3.538], ["Rh", 2.855, 0.099, 4.401], ["Rh", -0.949, 2.648, 5.251], ["Rh", 0.954, 0.956, 6.085], ["Rh", 0.96, 3.503, 6.937], ["Rh", 2.857, 1.797, 7.804], ["Rh", 0.959, 0.096, 8.654], ["Rh", 0.964, 2.648, 9.48], ["Rh", 2.846, 0.955, 10.348], ["Rh", -1.013, 3.522, 11.168], ["Rh", 1.023, 1.733, 12.041], ["O", -0.208, 3.072, 12.975], ["Rh", 3.073, 0.21, 13.235], ["Rh", 1.196, 1.479, 14.515], ["Rh", -0.731, 3.199, 15.081], ["Rh", 3.078, 0.663, 16.061], ["Rh", 1.189, 2.374, 16.923], ["Rh", -0.715, 4.047, 17.709], ["Rh", 3.086, 1.511, 18.594], ["Rh", 1.186, 3.215, 19.457], ["Rh", 1.185, 0.662, 20.286], ["Rh", -0.716, 2.362, 21.142], ["Rh", 1.186, 4.066, 21.993], ["Rh", 1.186, 1.521, 22.843]], "upper_crystal": {"fills_the_heights_above_A": 23.266, "vectors_A": [[3.8006, 0.0, 0.0], [1.9003, 4.2492, 0.0], [1.9003, 1.6997, 0.8498]], "atoms_A": [["Rh", 1.187, 0.666, 20.292]]}}, "run_times": ["r²SCAN relaxation between two leads, in our DFT code, 2 runs (39 to 40 atoms): 35 to 114 s each on 16 vCPUs (AMD EPYC).", "r²SCAN relaxation of a bicrystal and its third vector, in our DFT code, 2 runs (150 to 151 atoms): 18 to 28 s each on one H200.", "r²SCAN relaxation between two leads, in our DFT code, 2 runs (79 to 196 atoms): 13 to 50 s each on one H200.", "r²SCAN transmission in our DFT code (296 atoms): 490 s on one H100.", "PBEsol transmission in our DFT code (296 atoms): 445 s on one H100.", "LAK transmission in our DFT code (296 atoms): 541 s on one H100.", "r²SCAN transmission in our DFT code, 2 runs (59 to 60 atoms): 637 to 694 s each on 16 vCPUs (AMD EPYC, Intel Xeon).", "PBEsol transmission in our DFT code, 2 runs (59 to 60 atoms): 512 to 784 s each on 16 vCPUs (Intel Xeon).", "LAK transmission in our DFT code, 2 runs (59 to 60 atoms): 400 to 895 s each on 16 vCPUs (AMD EPYC, Intel Xeon).", "r²SCAN relaxation of a bicrystal and its third vector, in our DFT code, 4 runs (30 to 61 atoms): 53 to 238 s each on 16 vCPUs (AMD EPYC).", "r²SCAN transmission in our DFT code (119 atoms): 842 s on 32 vCPUs (AMD EPYC).", "PBEsol transmission in our DFT code (119 atoms): 3,102 s on 32 vCPUs (Intel Xeon).", "LAK transmission in our DFT code (119 atoms): 874 s on 32 vCPUs (AMD EPYC)."]}